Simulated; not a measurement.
{"title": "H(g) + SiH₃* → SiH₂* + H₂(g), at a surface Si atom at a step's edge on otherwise H-covered 4H-SiC(000-1) with bilayer steps", "sort": "abstraction by a radical", "process": "epitaxy on 4H-SiC from the vapour, or its doping, pretreatment or contamination", "equation": "H(g) + SiH₃* → SiH₂* + H₂(g)", "surface": "H-covered 4H-SiC(000-1) with bilayer steps: the face that ends in C, with a strip of the top bilayer, four zigzag chains wide, that runs along ⟨11-20⟩ and repeats every eight. The slab is two atomic layers thinner between the strips. The site is at the edge that ends in atoms with one dangling bond each. At the other edge, a top atom of Si is bonded to the lower terrace, and one of C bears two H. The terraces are far narrower than an off-axis wafer's, and only one of the polytype's two sorts of bilayer is on top. Each dangling bond bears H, except at the reacting site. The site is two neighbouring atoms of a step's edge (Si and Si), of which the first bears SiH₃ and the second H. The step takes place at the first of those two atoms. In the equation, * marks a group on the surface.", "molecules": ["atomic hydrogen"], "series": [{"series": "abstraction by a radical, as the face changes (reaction: H(g) + SiH₃* → SiH₂* + H₂(g); crystal: 4H-SiC; cover of the other sites: H; other atom's group: H)", "what_changes": "the face", "here": "(000-1) with bilayer steps, at a surface Si atom at a step's edge"}, {"series": "abstraction by a radical, as the reaction changes (crystal: 4H-SiC; face: (000-1) with bilayer steps; cover of the other sites: H; other atom's group: H; at a surface Si atom at a step's edge)", "what_changes": "the reaction", "here": "H(g) + SiH₃* → SiH₂* + H₂(g)"}], "method": {"slab": "The slab has 6 atomic layers, and was built at the bulk's r²SCAN+rVV10 lattice constants. Its lowest two layers are held, as is the underside's ending of H. The top's reconstruction and cover were chosen, and weren't tested against others. For this record DFT relaxed all but the 96 held atoms of the slab's 235 (Si₈₁C₈₀H₇₄), in a periodic cell of 12.30 by 21.30 Å at 90° (2.62 nm²) that is 25 Å high.", "dft": "Plane-wave PAW DFT in our DFT code, with a cutoff of 510 eV (around which the plane waves fade out), the single k-point (0.25, 0.25), Gaussian smearing of 0.02 eV and a dipole correction. Each gas is one molecule in a box, at the same cutoff. Structures were converged on r²SCAN+rVV10's own forces, to 0.03 eV/Å unless a doubt says otherwise, by our optimiser, in which a learned potential only chooses the next point. Each energy is then a single point with a search for lower electronic states, magnetic ones included. The values in HSE06-D3(BJ), rev-vdW-DF2, RPBE and ωB97M-V are such single points on r²SCAN+rVV10's structures, and not those methods' own minima or saddles. RPBE has no dispersion term, so can put a state that dispersion binds, as it does a large adsorbed molecule, far too high.", "search": "Paths were searched with the potential PET-MAD (PET-MAD-S 1.6, learned from r²SCAN without spin), with D3(BJ) added. From 3 choices of reacting atoms it relaxed 80 poses with the bonds half made, tried to climb from 12 of them to saddles, and drove the bonds from 10 other starts, and found 3 paths, repeats included. One of the lowest paths was then tried in DFT. A lower path, or another reaction altogether, may exist. Any barrier between the gas and the path's start wasn't searched for in DFT.", "clusters": "A value “on a cluster” is the slab's in ωB97M-V, plus the named method's less ωB97M-V's on H7Si2, which is cut from each structure around the reacting atoms, with H on its 3 cut bonds. A gas is its own cluster. Those runs are our DFT code's, all-electron and scalar-relativistic, with the functionals in x2c-TZVPPall with added diffuse functions, and with no counterpoise correction. CCSD(T) is on restricted Hartree–Fock orbitals, with a frozen core and frozen natural orbitals, in x2c-TZVPPall, and MP2 adds the step to x2c-QZVPPall with diffuse functions, without extrapolating. Whatever the cluster leaves out, such as most of a molecule's binding by dispersion, stays the hybrid's. As a test of the cut, the change from r²SCAN+rVV10 to ωB97M-V in the reaction energy differs by 0.00 eV between cluster and slab, or 0% of that value.", "zero_point_terms": "They are harmonic, from the vibrations of 6 atoms at and around the reacting bonds, with all the others held. Each is for r²SCAN+rVV10's own states, and needn't suit a method whose value is between others.", "warnings": "The optimiser's points go through the program's interface for dynamics, which can warn of a trajectory's energy whenever the search jumps to an unrelated structure. A real change of electronic state at a given structure shows against its single point, and is then listed as a doubt."}, "known_errors": ["This sort of step missed our check against measurements. Against 3 measured activation energies for an H atom to take hydrogen from silicon or diamond, with zero-point terms added and the lowest of our mechanisms for each, r²SCAN+rVV10 was off by 0.15 eV on average (131% of their mean size), and too low in each. Most of that error is diamond's, as silicon has almost no barrier.", "In 94 random steps of this kind, a second search with two to four times the tries found a path more than 0.1 eV lower, or one with no barrier, in 6, where barriers averaged 1.0 eV. Six slower ones hadn't ended, and neither search can find a mechanism that wasn't among its routes.", "On our structures, mostly of non-metals, VASP's single points repeated 133 of r²SCAN+rVV10's barriers to 0.008 eV on average (1% of their mean size), and 159 reaction energies to 0.012 eV (1%). A finer k-mesh moved such values by under 0.01 eV on average (under 1%), and by 0.17 eV at most.", "Energies are electronic ones, extrapolated to no smearing, with no zero-point, thermal or entropy terms and no spin–orbit coupling. They hold for this slab and coverage, and the slab's size wasn't varied for this case."], "reacting_bonds": {"site_and_mechanism": "the radical bonds to the H atom", "bonds_to_form": ["H236–H234"], "bonds_to_break": ["Si232–H234"]}, "outcome": "No barrier was found along this path. DFT followed it downhill to the reacted state. It starts 0.03 eV below the reactants apart, with the gas's nearest atom 2.4 Å from one of the surface's. The path's largest rise is from the path's end to the products apart.", "values": [{"quantity": "barrier from the path's start to its end", "definition": "No saddle was found, in r²SCAN+rVV10. The other methods didn't test that.", "eV": {"r²SCAN+rVV10": 0.0}}, {"quantity": "largest rise", "definition": "Each method's own largest rise from one state to a later one, between the reactants and the products, among the states that it calculated. In r²SCAN+rVV10 it's from the path's end to the products apart.", "eV": {"r²SCAN+rVV10": 0.04, "CCSD(T) on a cluster": 0.04, "HSE06-D3(BJ)": 0.06, "rev-vdW-DF2": 0.05, "RPBE": 0.0, "ωB97M-V": 0.04}, "agreement": "The slab's 4 methods with dispersion span 0.02 eV.", "zero_point_term_to_add_eV": {"r²SCAN+rVV10": -0.06}}, {"quantity": "reaction energy", "definition": "The energy of the products apart less that of the reactants apart. It's negative where the step releases energy. The surface after was relaxed from this path's end, and may not be in its lowest form.", "eV": {"r²SCAN+rVV10": -0.87, "CCSD(T) on a cluster": -0.77, "HSE06-D3(BJ)": -0.78, "rev-vdW-DF2": -0.95, "RPBE": -0.91, "ωB97M-V": -0.71}, "agreement": "The slab's 4 methods with dispersion agree on the sign, and span 0.24 eV, or 28% of r²SCAN+rVV10's value. RPBE, without dispersion, has the same sign as r²SCAN+rVV10.", "zero_point_term_to_add_eV": {"r²SCAN+rVV10": 0.02}}, {"quantity": "reaction energy before anything leaves", "definition": "The energy of the path's end less that of the reactants apart.", "eV": {"r²SCAN+rVV10": -0.91, "CCSD(T) on a cluster": -0.81, "HSE06-D3(BJ)": -0.85, "rev-vdW-DF2": -1.0, "RPBE": -0.9, "ωB97M-V": -0.75}, "agreement": "The slab's 4 methods with dispersion agree on the sign, and span 0.25 eV, or 27% of r²SCAN+rVV10's value. RPBE, without dispersion, has the same sign as r²SCAN+rVV10.", "zero_point_term_to_add_eV": {"r²SCAN+rVV10": 0.08}}, {"quantity": "desorption energy of what leaves", "definition": "The energy of the products apart less that of the path's end. It includes the surface's relaxation afterwards, and no barrier to it was searched for.", "eV": {"r²SCAN+rVV10": 0.04, "CCSD(T) on a cluster": 0.04, "HSE06-D3(BJ)": 0.06, "rev-vdW-DF2": 0.05, "RPBE": 0.0, "ωB97M-V": 0.04}, "agreement": "The slab's 4 methods with dispersion agree on the sign, and span 0.02 eV.", "zero_point_term_to_add_eV": {"r²SCAN+rVV10": -0.06}}], "states": {"about": "All of these are r²SCAN+rVV10's, unless a key names another method. An atom's number is its place in the cell, and a bonded neighbour is any atom within about 1.3 times the sum of the covalent radii, which at a saddle can be a mere contact. Energies count from the surface before the step, with any arriving gas far away. Stiff vibrations are the harmonic ones above 1300 cm⁻¹, of the atoms around the reacting bonds alone. Atoms' moments are Hirshfeld's. A slab's gap and edges are those of the whole thin slab at its k-points, surface states and underside included, so they aren't the material's own. Those points omit Γ, so they can overstate even the slab's gap, and serve only to compare states. Where a molecule has no bound empty level, its LUMO is a state of its box. The dipole is the whole cell's, and is positive where its positive end is on top.", "in_order": [{"state": "the surface before the step", "is": "a minimum", "lengths_Å": {"Si232–H234": 1.5}, "stiff_vibrations_per_cm": [2157, 2197, 2199], "bonded_neighbours_Å": {"Si232": "H235 1.49, H233 1.49, H234 1.50, Si19 2.38", "H234": "Si232 1.50"}, "bader_charges_e": {"Si232": 1.87, "H234": -0.69}, "gap_eV": {"r²SCAN+rVV10": 3.28, "HSE06-D3(BJ)": 3.89}, "band_edges_from_the_vacuum_eV": {"r²SCAN+rVV10": {"highest_filled": -4.62, "lowest_empty": -1.34}, "HSE06-D3(BJ)": {"highest_filled": -5.03, "lowest_empty": -1.14}}, "dipole_e_Å": 2.36}, {"state": "the arriving gas", "is": "an atom of H", "bonded_neighbours_Å": {"H236": "none"}, "bader_charges_e": {"H236": 0.0}, "moments_muB": {"molecule": 1.0, "H236": 1.0}}, {"state": "the path's start", "is": "no minimum, but the point from which DFT's free relaxation began, as the potential's search placed it", "energy_eV": -0.03, "lengths_Å": {"H236–H234": 2.42, "Si232–H234": 1.5}}, {"state": "the path's end", "is": "a minimum", "energy_eV": -0.91, "lengths_Å": {"H236–H234": 0.74, "Si232–H234": 3.36}, "stiff_vibrations_per_cm": [2178, 2195, 4365], "bonded_neighbours_Å": {"Si232": "H233 1.49, H235 1.49, Si19 2.37", "H234": "H236 0.74", "H236": "H234 0.74"}, "bader_charges_e": {"Si232": 1.06, "H234": 0.0, "H236": -0.02}, "moments_muB": {"cell": 1.0, "Si232": 0.71}, "gap_eV": {"r²SCAN+rVV10": 2.08, "HSE06-D3(BJ)": 2.46}, "dipole_e_Å": 2.36}, {"state": "the surface after the step", "is": "a minimum", "stiff_vibrations_per_cm": [2177, 2194], "bonded_neighbours_Å": {"Si232": "H233 1.49, H235 1.49, Si19 2.36"}, "bader_charges_e": {"Si232": 1.06}, "moments_muB": {"cell": 1.0, "Si232": 0.74}, "gap_eV": {"r²SCAN+rVV10": 2.09, "HSE06-D3(BJ)": 2.5}, "band_edges_from_the_vacuum_eV": {"r²SCAN+rVV10": {"highest_filled": -4.6, "lowest_empty": -2.51}, "HSE06-D3(BJ)": {"highest_filled": -4.86, "lowest_empty": -2.37}}, "dipole_e_Å": 2.36}, {"state": "the leaving gas", "is": "a molecule of H₂", "lengths_Å": {"H236–H234": 0.74}, "stiff_vibrations_per_cm": [4430], "bonded_neighbours_Å": {"H234": "H236 0.74", "H236": "H234 0.74"}, "bader_charges_e": {"H234": 0.0, "H236": 0.0}, "homo_lumo_gap_eV": {"r²SCAN+rVV10": 10.91, "HSE06-D3(BJ)": 11.48}}]}, "structures": {"about": "Positions in Å of the reacting groups and the atoms that hold them, with the vacuum along +z. The slab is periodic in its plane, so two bonded atoms may be printed a cell apart. The minima and saddles are r²SCAN+rVV10's.", "the path's start": "Si19 6.15 8.86 12.55; Si232 6.15 6.88 13.88; H233 7.34 6.00 13.80; H234 6.15 7.46 15.26; H235 4.96 6.00 13.81; H236 6.34 7.43 17.68", "the path's end": "Si19 6.15 8.86 12.56; Si232 6.15 6.87 13.84; H233 7.35 5.99 13.90; H234 6.18 9.05 16.39; H235 4.94 6.00 13.90; H236 6.18 9.56 16.94"}, "run_times": ["relaxations with the learned potential PET-MAD and D3(BJ) (235 atoms): 92 s on 8 vCPUs (AMD EPYC).", "search for the step's paths with the learned potential PET-MAD and D3(BJ) (236 atoms): 5,572 s on 16 vCPUs (AMD EPYC).", "r²SCAN+rVV10 relaxation in our DFT code, with the learned potential PET-MAD choosing the steps, 2 runs (234 to 235 atoms): 120 to 402 s each on 16 vCPUs (AMD EPYC).", "r²SCAN+rVV10 single point in our DFT code, with a search for lower electronic states, 4 runs (234 to 236 atoms): 240 to 615 s each on 16 vCPUs (AMD EPYC, Intel Xeon).", "r²SCAN+rVV10 relaxation of a molecule in our DFT code, with the learned potential PET-MAD choosing the steps, 2 runs (1 to 2 atoms): 25 to 35 s each on 8 vCPUs (AMD EPYC).", "r²SCAN+rVV10 single point of a molecule in our DFT code, with a search for lower electronic states, 2 runs (1 to 2 atoms): 21 to 34 s each on 8 vCPUs (AMD EPYC).", "r²SCAN+rVV10 search for saddles and their ends in our DFT code, with the learned potential PET-MAD choosing the steps (236 atoms): 1,661 s on 16 vCPUs (AMD EPYC).", "rev-vdW-DF2 single point of a molecule in our DFT code, with a search for lower electronic states, 2 runs (1 to 2 atoms): 10 to 15 s each on 8 vCPUs (AMD EPYC).", "RPBE single point of a molecule in our DFT code, with a search for lower electronic states, 2 runs (1 to 2 atoms): 7 s each on 8 vCPUs (AMD EPYC).", "HSE06-D3(BJ) single point of a molecule in our DFT code, with a search for lower electronic states, 2 runs (1 to 2 atoms): 8 to 15 s each on 8 vCPUs (AMD EPYC).", "ωB97M-V single point of a molecule in our DFT code, with a search for lower electronic states, 2 runs (1 to 2 atoms): 18 to 45 s each on 8 vCPUs (AMD EPYC).", "rev-vdW-DF2 single point in our DFT code, with a search for lower electronic states (235 atoms): 145 s on 16 vCPUs (AMD EPYC).", "RPBE single point in our DFT code, with a search for lower electronic states (235 atoms): 132 s on 16 vCPUs (AMD EPYC).", "HSE06-D3(BJ) single point in our DFT code, with a search for lower electronic states (235 atoms): 28 s on one H200.", "ωB97M-V single point in our DFT code, with a search for lower electronic states (235 atoms): 87 s on one H200.", "rev-vdW-DF2 single points on 2 structures in our DFT code, with a search for lower electronic states (236 atoms): 409 s on 16 vCPUs (AMD EPYC).", "RPBE single points on 2 structures in our DFT code, with a search for lower electronic states (236 atoms): 369 s on 16 vCPUs (AMD EPYC).", "HSE06-D3(BJ) single points on 2 structures in our DFT code, with a search for lower electronic states (236 atoms): 47 s on one H200.", "ωB97M-V single points on 2 structures in our DFT code, with a search for lower electronic states (236 atoms): 203 s on one H200.", "r²SCAN+rVV10 force constants by finite differences in our DFT code, 3 runs (234 to 236 atoms): 587 to 1,468 s each on 16 vCPUs (AMD EPYC).", "r²SCAN+rVV10 force constants by finite differences in our DFT code, 2 runs (1 to 2 atoms): 24 to 38 s each on 8 vCPUs (AMD EPYC, Intel Xeon).", "single points of a molecule or a capped cluster in HSE06-D3(BJ), ωB97M-V, r²SCAN+rVV10, in a triple-zeta basis, in our DFT code, 5 runs (1 to 9 atoms): 3 to 8 s each on 8 vCPUs (AMD EPYC).", "CCSD(T) of a molecule or a capped cluster in a triple-zeta basis, with MP2 in a quadruple-zeta one, in our DFT code, 5 runs (1 to 9 atoms): 2 to 17 s each on 8 vCPUs (AMD EPYC)."]}